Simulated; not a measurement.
{"formula": "Rb2USi4O12", "space_group": "P-1", "property": "band gap", "method": {"name": "HSE06, without phonons or spin–orbit coupling, but for the values that name the coupling", "program": "dft"}, "notes": ["HSE06's band edges were sought on its k-mesh, at points where the ground state's bands lie at or near their edges, and where its own levels pointed to a narrower gap. So a place that symmetry doesn't fix is usually taken from those bands, and is only rough.", "The change that spin–orbit coupling makes to the gap is from HSE06 made self-consistent with it.", "Coordinates of k are in the reciprocal axes of the conventional cell."], "values": {"band_gap_eV": 4.84, "gap_type": "direct", "valence_top_at": "near k = (0.3, 0.5, 0.5)", "conduction_bottom_at": "near k = (0.3, 0.5, 0.5)", "least_direct_gap_eV": 4.84, "band_gap_with_spin_orbit_eV": 4.52, "least_direct_gap_with_spin_orbit_eV": 4.52}, "structure": {"cell": {"a": 6.826, "b": 8.348, "c": 11.243, "alpha": 72.92, "beta": 88.63, "gamma": 77.51}, "sites": [["Rb", "2i", 0.1788, 0.2302, 0.3538], ["Rb", "2i", 0.199, 0.1859, 0.993], ["U", "2i", 0.3214, 0.7853, 0.8278], ["Si", "2i", 0.0327, 0.8211, 0.289], ["Si", "2i", 0.2995, 0.7442, 0.5174], ["Si", "2i", 0.3233, 0.3636, 0.6232], ["Si", "2i", 0.3819, 0.6313, 0.1689], ["O", "2i", 0.0536, 0.0083, 0.8208], ["O", "2i", 0.148, 0.2597, 0.6377], ["O", "2i", 0.1408, 0.6462, 0.8598], ["O", "2i", 0.1639, 0.8611, 0.3922], ["O", "2i", 0.1693, 0.6723, 0.2373], ["O", "2i", 0.2189, 0.5661, 0.5674], ["O", "2i", 0.2764, 0.8441, 0.6187], ["O", "2i", 0.3718, 0.758, 0.0299], ["O", "2i", 0.4266, 0.4309, 0.1788], ["O", "2i", 0.4423, 0.3277, 0.7532], ["O", "2i", 0.4675, 0.3058, 0.5193], ["O", "2i", 0.496, 0.0783, 0.2023]], "relaxed_in": "r²SCAN", "starting_structure": "a measured one from the Crystallography Open Database"}, "ground_state": {"method": "r²SCAN", "program": "dft", "energy_above_hull_meV_per_atom": 0, "band_gap_eV": 2.87, "band_gap_with_spin_orbit_eV": 2.58, "magnetic_order": "none"}, "notes_on_the_results": {"notes": ["The valence bands are as high at the zone-boundary point k = (0.5, 0.5, 0.5), to within 0.01 eV.", "The conduction bands are as low at the zone-boundary point k = (0, 0.5, 0.5), to within 0.01 eV.", "A uranyl group also absorbs light from about 2.5 eV (Skrodzki et al., 2018, Sci. Rep. 8, 11629), by an excitation within the group, which a band gap leaves out."]}, "run_times": {"this_property": ["HSE06 single point with band energies (38 atoms, 18 k-points, bands at 8 k-points): 7.6 min on 32 vCPUs (AMD EPYC).", "HSE06 single point with band energies (38 atoms, 8 k-points, bands at 5 k-points): 4.7 min on 16 vCPUs (AMD EPYC).", "HSE06+SOC single point with band energies (38 atoms, 8 k-points, bands at 5 k-points): 64 min on 32 vCPUs (AMD EPYC).", "Together these used 40 vCPU-hours."]}}